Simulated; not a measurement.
{"molecule": "AlCl(OSiH3)", "what": "The cross section and rate for the ionisation of chloro(siloxo)aluminium by electrons, with its polarisability, in the gas", "formula": "H3AlClOSi", "ligands": {"OSiH3": "siloxo"}, "about": "Each species is calculated as one molecule in vacuum, in its lowest form found. Molecules are chosen to fill series, and some have never been made.", "series": ["The ions of MCl(OSiH3), in the gas", "The ions of Al(OSiH3)X, in the gas", "The ions of AlClX, in the gas", "The ions of AlClₙ(OSiH3), in the gas"], "method": {"structure": "The lowest form found of the neutral, a doublet, from starts that the learned potential OrbMol-v2 proposed. It was relaxed in ωB97X-D3(BJ), in PySCF.", "cross_section": "The binary-encounter-Bethe (BEB) model of Kim and Rudd (Phys. Rev. A 50, 3954), a formula with no fitted constant, on the binding and kinetic energies of Hartree–Fock orbitals from PySCF 2.15.1. Those are in def2-TZVP. The level with the largest share (95%) of the orbital that ωB97X-D3(BJ)'s ion lacks is moved to ωB97M-V's vertical ionisation energy, as is any that lies above that, and the others keep Hartree–Fock's energies, which are often too deep. The rates depend strongly on those levels, so they're rougher than the peak. It's the total over all the ions that a collision gives, but leaves out excitation followed by autoionisation. Orbitals of like energies are listed together. Atoms beyond Ne have that basis uncontracted, and SBKJC core potentials, after Huo and Kim (Chem. Phys. Lett. 319, 576). Ionisation from those cores is left out.", "on_G₀W₀'s_levels": "The same sum, on ωB97X-D3(BJ)'s orbitals in that basis, with their binding energies from PySCF's G₀W₀ (density-fitted, by analytic continuation), and with no level moved. Each estimates a band of the photoelectron spectrum, without spin–orbit coupling, though beyond about 20 eV a real band often breaks up into satellites. Levels that DFT puts deeper than 40 eV only keep DFT's energies, and are marked so. A level's make-up is Löwdin's, in the free atoms' orbitals. Each spin has levels of its own, which only roughly stand for the ion's multiplets.", "dipole_and_polarisability": "ωB97M-V without its VV10 term, in PySCF, with all electrons in x2c-TZVPPall and diffuse functions. The polarisability is the electronic part alone, from the dipole in small static fields."}, "checks_against_measurements": ["On 13 measured peak cross sections of main-group molecules (etchants, CO2 and halides of Si, Ga, Ge and Sn), BEB on Hartree–Fock's levels is off by a mean of 1.54 Å² (20.6%), and it misses the limits that were set beforehand (20% in values, 50% in their differences, and 85% of those with the right sign). Its mean signed error is -9.8%, and its largest is 3.71 Å². Its differences between related molecules are 38% off, and 10 of the 11 that are clearly not zero have the right sign. On those 13, BEB on G₀W₀'s levels is off by 22.7%, and misses the limits too. On 7 more (alcohols, oxides of nitrogen and C2H2), which are too few to judge, the two are off by 12.5% and 20.6%, or 16.1% and 19.5% with a rough value for SiMe4.", "The rates, and the cross sections away from the peak, aren't checked.", "On 240 measured photoelectron bands up to 20 eV, of 50 small closed-shell molecules with no metal (matched in order), G₀W₀ is off by a mean of 0.24 eV (1.6%) and at most 1.0 eV, which passes the limit of 3% that was set beforehand. On 58 measured first bands of closed shells, many with heavy atoms, G₀W₀ is off by a mean of 0.15 eV (1.3%) and at most 0.5 eV, which passes the limit of 3% that was set beforehand. Radicals' aren't checked.", "On 16 measured polarisabilities (of hydrides, halides, three metallocenes and OsO4), ωB97M-V is off by a mean of 0.31 Å³ (3.6%), which passes the limit of 6% that was set beforehand, as do its trends. It had no case like this one, so this counts as unchecked."], "vertical_ionisation_energy_eV": {"ωB97M-V": 8.46, "PBE0-D3(BJ)": 8.66, "r²SCAN-D4": 8.67, "B2GP-PLYP-D3(BJ)": 8.55, "CCSD(T)": 8.54}, "Hartree–Fock_orbitals_[binding_eV,kinetic_eV,electrons]": [[9.2, 14.8, 1, "moved to the ionisation energy"], [12.4, 27.5, 4], [12.8, 21.1, 4], [14.3, 23.6, 1], [14.9, 25.0, 1], [15.4, 42.1, 4], [16.7, 30.2, 1], [16.9, 27.1, 1], [20.5, 30.7, 2], [29.2, 14.3, 2], [35.8, 72.2, 2], [559.2, 794.3, 2]], "BEB_cross_section_Å²": {"10 eV": 0.233, "12 eV": 0.519, "15 eV": 1.73, "20 eV": 4.44, "30 eV": 8.06, "50 eV": 10.7, "70 eV": 11.1, "100 eV": 10.6, "200 eV": 8.21, "500 eV": 4.71, "1000 eV": 2.83}, "its_peak": {"eV": 68, "Å²": 11.1}, "BEB_rate_coefficient_for_Maxwellian_electrons_m³_per_s": {"kT = 2 eV": {"value": 3.5e-16, "with_the_methods'_highest_and_lowest_ionisation_energies": [3.2e-16, 3.5e-16]}, "kT = 3 eV": {"value": 2.6e-15, "with_the_methods'_highest_and_lowest_ionisation_energies": [2.5e-15, 2.6e-15]}, "kT = 5 eV": {"value": 1.6e-14, "with_the_methods'_highest_and_lowest_ionisation_energies": [1.6e-14, 1.6e-14]}, "kT = 10 eV": {"value": 8.1e-14, "with_the_methods'_highest_and_lowest_ionisation_energies": [8e-14, 8.1e-14]}}, "on_G₀W₀'s_levels": {"G₀W₀_levels_[binding_eV,kinetic_eV,electrons,make-up]": [[8.9, 16.4, 1, "47% Al 3s, 26% Al 3p"], [11.7, 32.7, 4, "38% H 1s, 33% O 2p"], [12.3, 21.3, 4, "78% Cl 3p"], [13.6, 26.0, 1, "62% Cl 3p"], [13.9, 30.7, 1, "36% Cl 3p, 31% O 2p"], [14.0, 37.2, 3, "55% O 2p"], [14.2, 32.8, 1, "37% O 2p, 36% Cl 3p"], [15.7, 30.6, 2, "34% O 2p, 26% H 1s"], [18.8, 27.5, 2, "40% O 2p, 30% Si 3s"], [24.9, 14.4, 2, "86% Cl 3s"], [30.4, 72.6, 2, "78% O 2s"], [522.9, 793.8, 2, "100% O 1s", "DFT's"]], "BEB_cross_section_Å²": {"10 eV": 0.139, "12 eV": 0.432, "15 eV": 2.0, "20 eV": 5.02, "30 eV": 8.92, "50 eV": 11.7, "70 eV": 12.1, "100 eV": 11.5, "200 eV": 8.87, "500 eV": 5.07, "1000 eV": 3.04}, "its_peak": {"eV": 67, "Å²": 12.1}, "BEB_rate_coefficient_for_Maxwellian_electrons_m³_per_s": {"kT = 2 eV": 3.4e-16, "kT = 3 eV": 2.7e-15, "kT = 5 eV": 1.8e-14, "kT = 10 eV": 9e-14}, "agreement": "Its first level, at 8.90 eV, is 5% above ωB97M-V's vertical ionisation energy. Its peak is 9% above that on Hartree–Fock's levels, and its rate at kT = 3 eV is 6% above theirs."}, "in_ωB97M-V": {"dipole_moment_D": 1.52, "mean_polarisability_Å³": 11.3}, "atoms_in_ωB97X-D3(BJ)_Å": "Al 0.000 0.000 0.000; Cl -0.193 -1.039 1.823; Si 3.017 0.008 -1.346; O 1.501 0.054 -0.745; H 3.658 1.336 -1.184; H 3.821 -1.011 -0.629; H 2.973 -0.337 -2.788", "run_times": ["ωB97X-D3(BJ) relaxations of a neutral species, with its vibrations, and its single points in four functionals and with spin–orbit coupling, and its ions at that structure, its Hartree–Fock orbitals and its dipole in small fields, in PySCF (7 atoms): 284 s on 4 vCPUs (Intel Xeon).", "ωB97X-D3(BJ) single points of a neutral and its cation, with the neutral's Hartree–Fock orbitals and G0W0 levels, in PySCF (7 atoms): 75 s on 4 vCPUs (Intel Xeon)."]}